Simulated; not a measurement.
{"formula": "C8H7Cl4N2O2", "space_group": "P2_1/m", "property": "relaxed structure and formation energy", "method": {"name": "r²SCAN+rVV10", "program": "dft", "known_error": "On molecular and organic crystals with hydrogen in our tests, none with a Hubbard U, it put 14 formation energies 0.1 eV per atom below their measured enthalpies, and made volumes 5% too small, on average. Its competing phases and elements may have used any of our builds. Put on one zero, their energies agreed within 0.13 meV per atom in nine of ten, but about one magnetic run in fifty ended in another state."}, "notes": ["The hull is built from a list of measured and predicted phases of these elements, in the same method. Most of those were relaxed by a learned potential and then loosely by DFT, which in a few left the potential's cell as it was.", "The states at the Fermi level are averaged over about 0.1 eV.", "The formation energy leaves out zero-point energy, which matters with so much hydrogen, and in our tests those of compounds rich in N–H bonds lay 0.06 to 0.19 eV per atom below their measured enthalpies.", "The cohesive energy is relative to free atoms, and not to free molecules.", "An organic compound can lie far above the hull and still keep, since its bonds change only over high barriers.", "The groups are judged by their atoms' distances, and leave out bonds to metals.", "A label such as C1 counts that element's sites, in the structure's order.", "The formation energy is relative to graphite, H₂ molecules, O₂ molecules, N₂ molecules and Cl₂ molecules.", "Our list of phases has no other structure of this formula, so none was compared."], "structure": {"cell": {"a": 3.723, "b": 16.457, "c": 8.769, "beta": 101.12}, "sites": [["C", "2e", 0.2095, 0.25, 0.2283], ["C", "2e", 0.2929, 0.25, 0.075], ["C", "4f", 0.2943, 0.5734, 0.5171], ["C", "4f", 0.3354, 0.5431, 0.3663], ["C", "4f", 0.4728, 0.5265, 0.6502], ["H", "2e", 0.3954, 0.25, 0.7463], ["H", "2e", 0.4672, 0.25, 0.3126], ["H", "2e", 0.5942, 0.25, 0.589], ["H", "4f", 0.0547, 0.1956, 0.2462], ["H", "4f", 0.2017, 0.1988, 0.5826], ["O", "4f", 0.1155, 0.6367, 0.5327], ["N", "2e", 0.3515, 0.25, 0.626], ["N", "2e", 0.3681, 0.25, 0.9534], ["Cl", "4f", 0.135, 0.6001, 0.2089], ["Cl", "4f", 0.4349, 0.5625, 0.8294]], "relaxed_in": "r²SCAN+rVV10", "before_relaxation": {"source": "a measured one from the Crystallography Open Database", "space_group": "P2_1/m", "cell": {"a": 3.793, "b": 16.716, "c": 8.855, "beta": 100.82}, "sites": [["C", "2e", 0.1931, 0.25, 0.2242], ["C", "2e", 0.2736, 0.25, 0.0696], ["C", "4f", 0.3046, 0.5736, 0.5171], ["C", "4f", 0.3457, 0.543, 0.3679], ["C", "4f", 0.4734, 0.5264, 0.648], ["H", "2e", 0.357, 0.25, 0.72], ["H", "2e", 0.407, 0.25, 0.301], ["H", "2e", 0.523, 0.25, 0.588], ["H", "4f", 0.082, 0.201, 0.244], ["H", "4f", 0.219, 0.2047, 0.593], ["O", "4f", 0.1375, 0.6373, 0.5327], ["N", "2e", 0.3242, 0.25, 0.6214], ["N", "2e", 0.342, 0.25, 0.9503], ["Cl", "4f", 0.1542, 0.5996, 0.2118], ["Cl", "4f", 0.4351, 0.5616, 0.8269]]}}, "values": {"formation_energy_eV_per_atom": -0.284, "energy_above_hull_meV_per_atom": 259, "cohesive_energy_eV_per_atom": 4.57, "band_gap_eV": 0.0, "states_at_fermi_level_per_eV_per_atom": 0.05, "unenhanced_sommerfeld_coefficient_mJ_per_K2_per_mol_of_atoms": 0.11, "density_g_per_cm3": 1.92, "volume_Å3_per_atom": 11.46, "magnetic_order": "none", "covalent_groups_of_non_metals_per_formula_unit": {"C2H3N": 1, "C6Cl4O2": 1, "NH4": 1}, "dimensions_of_bonding": 0, "is_polar": false, "nearest_neighbours_Å": {"H–N": 1.02, "C–H": 1.09, "C–N": 1.15, "C–O": 1.26, "C–C": 1.37, "C–Cl": 1.71}, "neighbours": {"C1": "3 H at 1.09 Å and 1 C at 1.44 Å", "C2": "1 N at 1.15 Å and 1 C at 1.44 Å (N–C–C 178°)", "C3": "1 O at 1.26 Å and 2 C at 1.45 Å", "C4 and C5": "2 C at 1.37 to 1.45 Å (122° apart) and 1 Cl at 1.71 to 1.72 Å", "H1": "1 N at 1.04 Å, facing 1 N at 1.84 Å (N–H···N 168°)", "H2 and H4": "1 C at 1.09 Å", "H3": "1 N at 1.02 Å, facing 2 O at 2.50 Å (N–H···O 128°)", "H5": "1 N at 1.04 Å, facing 1 O at 1.73 Å (N–H···O 161°)", "O": "1 C at 1.26 Å", "N1": "4 H (1 at 1.02 and 3 at 1.04 Å)", "N2": "1 C at 1.15 Å", "Cl1 and Cl2": "1 C at 1.71 to 1.72 Å"}, "lowest_mixture_of_other_formulas": [{"formula": "NH4Cl", "space_group": "P-43m", "share_of_atoms": 0.457, "formation_energy_eV_per_atom": -0.706, "structure_is_from": "the Materials Project"}, {"formula": "C", "share_of_atoms": 0.272}, {"formula": "C2Cl6", "space_group": "Pnma", "share_of_atoms": 0.13, "formation_energy_eV_per_atom": -0.301, "structure_is_from": "the Materials Project"}, {"formula": "CO2", "space_group": "Pa-3", "share_of_atoms": 0.13, "formation_energy_eV_per_atom": -1.384, "structure_is_from": "the Materials Project"}, {"formula": "N2", "space_group": "P4_2/mnm", "share_of_atoms": 0.011, "formation_energy_eV_per_atom": -0.047, "structure_is_from": "the Materials Project"}], "energy_above_that_mixture_meV_per_atom": 259}, "measured": ["Measured at 100 K: a = 3.793 Å, b = 16.716 Å, c = 8.855 Å and β = 100.82° (CrystEngComm, 2012; COD 7214884). The relaxed volume is 4.4% smaller. In the measured cell, the relaxed fractional coordinates put every atom but H within 0.11 Å of its measured place, and every H within 0.27 Å. A measured place of H is often rough, above all where it was found with X-rays, which hardly see H and put it too near the atom that it is bonded to.", "Measured: volume 11.99 Å³/atom (100 K, diffraction)."], "notes_on_the_results": {"notes": ["DFT reaches this structure both by itself and after a learned potential has taken the relaxation's first steps. No distortion of lower symmetry was looked for, except any that an order of spins or orbitals brings, so the crystal may be unstable against one.", "The strongest bonds, judged by their lengths, form separate C₆O₂Cl₄, C₂H₃N and NH₄ groups, and the shortest contact between those is H–O at 1.73 Å. Between atoms other than H it is O–N at 2.74 Å.", "No lower state came from starting with parallel or opposed spins.", "Its Fermi level lies about 0.7 eV above a gap of about 0.6 eV, with 2 electrons between them for every 46 atoms, and about 0.7 eV below a gap of about 2.0 eV, with 2 holes between them for every 46 atoms."]}, "run_times": {"relaxation_and_ground_state": ["The learned potential PET-MAD, first guess at the structure, which DFT may not use (46 atoms): 20 s on 4 vCPUs (Intel Xeon).", "r²SCAN+rVV10 single point, 24 runs: from 8 s (46 atoms, 48 k-points, light settings) to 39 s (46 atoms, 48 k-points, spin-polarised, light settings) on 16 vCPUs (AMD EPYC), summing to 7.2 min.", "r²SCAN+rVV10 relaxation, 8 runs (46 atoms): from 23 s (28 k-points, 9 steps) to 61 s (36 k-points, spin-polarised, 11 steps) on 16 vCPUs (AMD EPYC), summing to 5.3 min.", "r²SCAN+rVV10 single point with band energies (46 atoms, 88 k-points, bands at 172 k-points): 30 s on 16 vCPUs (AMD EPYC).", "Together these used 3.5 vCPU-hours."]}}